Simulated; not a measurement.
{"formula": "Cu5(SeO3)4Cl2", "space_group": "P2_1/c", "property": "electric field gradients and quadrupole couplings", "method": {"name": "r²SCAN+U (U = 3 eV on Cu)", "program": "dft", "known_error": "In our tests on 74 crystals, none a known magnet or with a U, 83 quadrupole couplings lay typically 10% from the measured ones, but small ones can be far off, and in four salts with nearly degenerate d orbitals Fe's Mössbauer splittings were mostly 1.6 to 3 times too large."}, "notes": ["The gradients are for atoms at rest. Vzz is the tensor's principal value of largest size. A coupling is the size of eQVzz/h, for the isotope's tabulated quadrupole moment Q (Stone, IAEA, INDC(NDS)-0833, 2021). A site's number counts its element's sites in the structure's order.", "The gradients are those of the magnetic state, whose order, uneven filling of the orbitals or slight distortion can give a site a gradient or an asymmetry that the structure's symmetry forbids. Where it makes a site's atoms differ, the largest is given. An NQR line leaves out the hyperfine field of that order, which would split it.", "The remaining notes are on the crystal's structure and ground state.", "In our tests on ten oxides and oxychlorides of divalent Cu, the gap in r²SCAN with a U missed measured ones by 0.4 eV on average, and was from 1.0 too narrow to 0.4 too wide.", "r²SCAN+U can choose the wrong magnetic order, or give one to a crystal that really has none."], "caution": "Some of these results are doubtful; see the notes after them.", "values": {"sites": {"Cu1": {"Vzz_1e21_V_per_m2": -18.8, "asymmetry": 0.2, "Vzz_axis": "at 86° to its shortest bond (to O)", "isotope": "63Cu", "quadrupole_coupling_size_MHz": 99.8, "highest_NQR_line_MHz": 50.2}, "Cu2": {"Vzz_1e21_V_per_m2": -16.0, "asymmetry": 0.57, "Vzz_axis": "at 84° to its shortest bond (to O)", "isotope": "63Cu", "quadrupole_coupling_size_MHz": 85.1, "highest_NQR_line_MHz": 44.8}, "Cu3": {"Vzz_1e21_V_per_m2": -17.9, "asymmetry": 0.49, "Vzz_axis": "at 79° to its shortest bond (to O)", "isotope": "63Cu", "quadrupole_coupling_size_MHz": 95.1, "highest_NQR_line_MHz": 49.4}, "Se1": {"Vzz_1e21_V_per_m2": -35.9, "asymmetry": 0.21}, "Se2": {"Vzz_1e21_V_per_m2": -35.7, "asymmetry": 0.15}, "Cl": {"Vzz_1e21_V_per_m2": -10.9, "asymmetry": 0.26, "isotope": "35Cl", "quadrupole_coupling_size_MHz": 21.6, "highest_NQR_line_MHz": 10.9}, "O1": {"Vzz_1e21_V_per_m2": 12.1, "asymmetry": 0.83, "isotope": "17O", "quadrupole_coupling_size_MHz": 7.47, "highest_NQR_line_MHz": 2.03}, "O2": {"Vzz_1e21_V_per_m2": 12.0, "asymmetry": 0.5, "isotope": "17O", "quadrupole_coupling_size_MHz": 7.43, "highest_NQR_line_MHz": 2.14}, "O3": {"Vzz_1e21_V_per_m2": 13.8, "asymmetry": 0.44, "isotope": "17O", "quadrupole_coupling_size_MHz": 8.52, "highest_NQR_line_MHz": 2.47}, "O4": {"Vzz_1e21_V_per_m2": 13.0, "asymmetry": 0.39, "isotope": "17O", "quadrupole_coupling_size_MHz": 8.06, "highest_NQR_line_MHz": 2.35}, "O5": {"Vzz_1e21_V_per_m2": 13.2, "asymmetry": 0.42, "isotope": "17O", "quadrupole_coupling_size_MHz": 8.18, "highest_NQR_line_MHz": 2.37}, "O6": {"Vzz_1e21_V_per_m2": 14.2, "asymmetry": 0.48, "isotope": "17O", "quadrupole_coupling_size_MHz": 8.82, "highest_NQR_line_MHz": 2.54}}}, "structure": {"cell": {"a": 10.939, "b": 8.323, "c": 7.563, "beta": 90.82}, "sites": [["Cu", "2a", 0, 0, 0], ["Cu", "4e", 0.1324, 0.1283, 0.6587], ["Cu", "4e", 0.3584, 0.5034, 0.9234], ["Se", "4e", 0.1214, 0.6867, 0.8347], ["Se", "4e", 0.3197, 0.0962, 0.0054], ["Cl", "4e", 0.4632, 0.6188, 0.1578], ["O", "4e", 0.002, 0.7335, 0.4593], ["O", "4e", 0.0223, 0.5358, 0.7607], ["O", "4e", 0.1974, 0.0339, 0.8817], ["O", "4e", 0.2, 0.5933, 0.9998], ["O", "4e", 0.2809, 0.2114, 0.5652], ["O", "4e", 0.2851, 0.511, 0.689]], "relaxed_in": "r²SCAN+U (U = 3 eV on Cu)", "starting_structure": "a measured one from the Crystallography Open Database"}, "ground_state": {"method": "r²SCAN+U", "program": "dft", "energy_above_hull_meV_per_atom": 0, "magnetic_order": "antiferromagnetic"}, "notes_on_the_results": {"notes": ["By Löwdin's projections, Cu1's d orbitals hold 9.24 electrons, and dxy + dx²−y² − (dxz + dyz)/2 − dz² is −0.68, with z along the axis of Vzz; Cu2's d orbitals hold 9.26 electrons, and dxy + dx²−y² − (dxz + dyz)/2 − dz² is −0.63, with z along the axis of Vzz; Cu3's d orbitals hold 9.31 electrons, and dxy + dx²−y² − (dxz + dyz)/2 − dz² is −0.62, with z along the axis of Vzz. These counts move charge from anions to cations, so they compare only between sites with like neighbours, and to about 0.03 electron. A positive imbalance makes Vzz more positive, but uneven p orbitals, which aren't counted, often outweigh it.", "Where the asymmetry is near 1, Vzz's sign and axis say little.", "The remaining notes are on the crystal's structure and ground state.", "The electrons with a U may settle in several states, and this is the lowest that a search found in this cell."]}, "run_times": {"this_property": ["r²SCAN+U single point with electric field gradients (46 atoms, 60 k-points, spin-polarised): 2.7 min on 16 vCPUs (AMD EPYC).", "r²SCAN+U single point (46 atoms, 60 k-points, spin-polarised): 3.5 min on 16 vCPUs (AMD EPYC).", "Together these used 99 vCPU-minutes."]}}